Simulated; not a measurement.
{"formula": "RbNaS", "space_group": "P4/nmm", "property": "self-trapping of a carrier as a small polaron", "of": {"carrier": "electron"}, "method": {"name": "r²SCAN+rVV10 supercell at one k-point, searched from several distortions in PBEsol, with the carrier's self-interaction avoided by taking its energy from an orbital of the distorted, neutral cell and its forces from a run with a twentieth of it", "program": "VASP 6.6.1, with our DFT code for the permittivities", "known_error": "In 34 cases in oxides and halides, of which only three were free holes, it agreed with measurement on whether a carrier traps itself."}, "notes": ["A starting distortion around a single atom was calculated for Rb, and for no other element.", "The remaining notes are on the crystal's structure and ground state.", "The gap in r²SCAN+rVV10 is typically 20 to 30% too narrow, by our tests."], "caution": "The crystal's structure or ground state is in some doubt; see the notes after the results.", "values": {"trapping_energy_eV": 0.0}, "structure": {"origin_choice": 2, "cell": {"a": 4.664, "c": 7.508}, "sites": [["Rb", "2c", 0.25, 0.25, 0.3509], ["Na", "2a", 0.75, 0.25, 0], ["S", "2c", 0.25, 0.25, 0.7943]], "relaxed_in": "r²SCAN+rVV10", "starting_structure": "a measured one from the Crystallography Open Database"}, "ground_state": {"method": "r²SCAN+rVV10", "program": "our DFT code", "energy_above_hull_meV_per_atom": 0, "magnetic_order": "none"}, "notes_on_the_results": {"notes": ["The supercell has 48 atoms, and its images lie 12.0 Å apart. In that cell, at one mean-value k-point, away from Γ, VASP relaxed two starting distortions with PBEsol, in which none bound the electron, and then the likeliest of them with r²SCAN+rVV10. In r²SCAN+rVV10, at that k-point, the undistorted cell's lowest empty orbital is 62% on Rb, 29% on S and 10% on Na, counting only what lies within spheres about the atoms, which would miss much of it if it is s-like.", "No self-trapped electron was found. From the likeliest starting structure it spread too far to count as localised in both functionals, even when the forces that it exerts on the atoms were artificially increased. So the trapping energy is given as 0. A large polaron, wider than the cell, isn't ruled out.", "The remaining notes are on the crystal's structure and ground state.", "Learned potentials relaxed some other structures of this formula and put them higher, and DFT didn't calculate them, so one may still be lower."]}, "run_times": {"this_property": ["Our DFT code, r²SCAN single point, 2 runs (6 atoms): 6 s (75 k-points) and 9 s (256 k-points) on 4 vCPUs (AMD EPYC).", "Our DFT code, r²SCAN single point with band energies, 3 runs (6 atoms, 75 k-points): from 4 s (bands at 5 k-points) to 10 s (bands at 63 k-points) on 4 vCPUs (AMD EPYC), summing to 22 s.", "Our DFT code, r²SCAN DFPT Γ-point phonons, permittivity and Born charges with their ground state (6 atoms, 75 k-points, further k-points of its own for the field's response): 22 s on 4 vCPUs (Intel Xeon)."]}}